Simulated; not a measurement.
{"formula": "ZnC4O4·2H2O", "space_group": "C2/c", "property": "band gap", "method": {"name": "HSE06, without phonons or spin–orbit coupling, but for the values that name the coupling", "program": "dft"}, "notes": ["HSE06's band edges were sought on its k-mesh, at points where the ground state's bands lie at or near their edges, and where its own levels pointed to a narrower gap. So a place that symmetry doesn't fix is usually taken from those bands, and is only rough.", "Coordinates of k are in the reciprocal axes of the conventional cell."], "values": {"band_gap_eV": 5.47, "gap_type": "indirect", "valence_top_at": "Γ", "conduction_bottom_at": "near k = (0.82, 0, −0.63)", "least_direct_gap_eV": 5.53, "least_direct_gap_at": "near k = (1.05, 0.03, −0.16)", "band_gap_with_spin_orbit_eV": 5.47}, "structure": {"cell": {"a": 13.133, "b": 7.17, "c": 7.753, "beta": 123.65}, "sites": [["Zn", "4c", 0.25, 0.25, 0], ["H", "8f", 0.0268, 0.1862, 0.941], ["H", "8f", 0.1388, 0.0782, 0.1329], ["C", "8f", 0.0417, 0.3716, 0.3401], ["C", "8f", 0.1397, 0.3817, 0.5564], ["O", "8f", 0.1068, 0.1293, 0.9952], ["O", "8f", 0.1257, 0.2876, 0.6797], ["O", "8f", 0.2301, 0.4824, 0.6057]], "relaxed_in": "r²SCAN", "starting_structure": "a measured one from the Crystallography Open Database"}, "ground_state": {"method": "r²SCAN", "program": "dft", "energy_above_hull_meV_per_atom": 222, "band_gap_eV": 4.21, "magnetic_order": "none"}, "notes_on_the_results": {"notes": ["Spin–orbit coupling doesn't change the gap in r²SCAN on this structure, and so is taken not to change HSE06's."], "on_the_method": {"known_error": "In our tests on crystals other than halides to which it gave 4 to 6 eV, HSE06 missed 14 measured band gaps by 0.4 eV on average, nearly always too narrow, and 28 edges of absorption by as much, either way."}}, "run_times": {"this_property": ["HSE06 single point with band energies (30 atoms, 16 k-points, bands at 7 k-points): 24 s on 16 vCPUs (AMD EPYC).", "r²SCAN+SOC single point with band energies (30 atoms, 36 k-points, with a search for the band edges over many further k-points): 17 s on 16 vCPUs (AMD EPYC).", "Together these used 11 vCPU-minutes.", "Of these, the runs added for a study of the band edges with spin–orbit coupling (methods run: r²SCAN+SOC) used 4.5 vCPU-minutes.", "A calculation may also rest on runs that weren't added for it."]}}